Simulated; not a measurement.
{"formula": "Ba2AmWO6", "space_group": "C2/m", "property": "altermagnetism and spin splitting", "method": {"name": "r²SCAN+U (U = 3 eV on W)", "program": "dft", "known_error": "Its classing of a given order agreed with a second analysis for all 137 antiferromagnets in our tests, so it is as sure as the calculated order and structure."}, "notes": ["The values leave out spin–orbit coupling.", "The remaining notes are on the crystal's structure and ground state.", "The crystal's structure is within 0.1 Å of space group I4/m.", "Nearly all the compounds of Am from which the hull is built are copies of like elements' compounds, so a missing competing phase is likelier than usual.", "A partly filled 5f shell has several states in r²SCAN, and a calculation can end in one that is up to 0.1 eV per atom above the lowest, with another gap and another ranking of the magnetic orders. An order of the 5f electrons can distort a crystal far more here than it really does: in our tests it strained a cubic one by 3.5%. In our tests against measurement, r²SCAN bound trivalent americium too weakly, by about 0.8 eV for each Am atom, and tetravalent by 0.4. So it can make americium divalent where it really isn't.", "The moments on americium are the spins alone, without the orbital moment. In trivalent americium, the usual kind, the orbital moment cancels the spin, so americium may really have no moment.", "r²SCAN puts the filled 5f levels of americium too high and the empty ones too low, so the real gap may be much wider than r²SCAN's, as it was by 1.5 to 2 eV in our tests of three dioxides.", "The ground state's two gaps alone don't show whether spin–orbit coupling has inverted the bands.", "With spin–orbit coupling a gap in r²SCAN+U is usually too narrow, unless the bands are inverted, so it needn't be nearer the real one than the gap without.", "The magnetic orders were compared without spin–orbit coupling, which is strong on W, and can change which is lowest.", "r²SCAN+U can choose the wrong magnetic order, or give one to a crystal that really has none."], "caution": "The crystal's structure or ground state is in some doubt; see the notes after the results.", "structure": {"cell": {"a": 8.468, "b": 8.671, "c": 5.981, "beta": 134.94}, "sites": [["Ba", "4g", 0, 0.2523, 0], ["Am", "2c", 0, 0, 0.5], ["W", "2d", 0, 0.5, 0.5], ["O", "4h", 0, 0.2675, 0.5], ["O", "4i", 0.2378, 0, 0.053], ["O", "4i", 0.3057, 0, 0.5815]], "relaxed_in": "r²SCAN+U (U = 3 eV on W)", "starting_structure": "a calculated one, made by putting other elements into a structure from the Materials Project or the Crystallography Open Database, with its cell estimated from like compounds, by learned potentials and a fit to DFT's volumes"}, "values": {"is_altermagnet": false, "largest_spin_moment_within_a_sphere_μB": 5.32}, "ground_state": {"method": "r²SCAN+U", "program": "dft", "energy_above_hull_meV_per_atom": 20, "magnetic_order": "antiferromagnetic"}, "notes_on_the_results": {"notes": ["In the calculated order, spins are opposed in half of the Am–W pairs at 4.23 Å and in none at 4.34 Å. The real crystal's pattern can be another.", "It isn't an altermagnet, since a translation takes one spin's atoms to the other's, which makes the two spins' bands the same at every k-point. None of the orders that were searched is one.", "The remaining notes are on the crystal's structure and ground state.", "The crystal's relaxation began in space group I4/m with 10 atoms in the primitive cell, and didn't keep that symmetry.", "The lowest calculated mixture of competing phases rests on the fitted energy of W, with which that metal's compounds are usually off by 0.1 eV for each of its atoms, and seldom by over 0.3. Alloys and other metal-rich compounds of W are left out in r²SCAN+U, and one of them might lower the mixture.", "Against the structure on which the magnetic orders were first compared, the lowest one's relaxation shifts atoms by up to 0.07 Å."]}}